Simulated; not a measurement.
{"formula": "RhPCl2", "space_group": "P3m1", "property": "band gap", "method": {"name": "HSE06, without phonons or spin–orbit coupling, but for the values that name the coupling", "program": "dft", "known_error": "In our tests on 13 compounds of Ru, Rh or Os without moments, to which it gave under 2.3 eV, HSE06's gap was always wider than the measured one, by 0.35 eV on average."}, "notes": ["If this gap lies between the filled and the empty d levels of Rh, excitations within that shell can absorb light far below it.", "HSE06's band edges were sought on its k-mesh, at points where the ground state's bands lie at or near their edges, and where its own levels pointed to a narrower gap. So a place that symmetry doesn't fix is usually taken from those bands, and is only rough.", "Coordinates of k are in the reciprocal axes of the conventional cell."], "structure": {"cell": {"a": 3.456, "c": 7.613}, "sites": [["Rh", "1a", 0, 0, 0], ["P", "1b", "1/3", "2/3", 0.1373], ["Cl", "1b", "1/3", "2/3", 0.4018], ["Cl", "1c", "2/3", "1/3", 0.7877]], "relaxed_in": "r²SCAN+rVV10", "starting_structure": "a calculated one from the Alexandria database"}, "values": {"band_gap_eV": 2.89, "gap_type": "indirect", "valence_top_at": "near k = (0.33, 0, 0.28)", "conduction_bottom_at": "H", "least_direct_gap_eV": 3.32, "least_direct_gap_at": "H", "band_gap_with_spin_orbit_eV": 2.83}, "ground_state": {"method": "r²SCAN+rVV10", "program": "dft", "energy_above_hull_meV_per_atom": 0, "band_gap_eV": 2.04, "magnetic_order": "none"}, "notes_on_the_results": {"notes": ["The gap with spin–orbit coupling is HSE06's, less the 0.06 eV that the coupling takes from the gap in r²SCAN on this structure."]}, "run_times": {"this_property": ["HSE06 single point with band energies (4 atoms, 144 k-points, bands at 6 k-points): 12 s on 16 vCPUs (Intel Xeon).", "r²SCAN single point, 2 runs (4 atoms): 3 s (144 k-points) and 4 s (605 k-points) on 4 vCPUs (AMD EPYC).", "r²SCAN single point with band energies, 2 runs (4 atoms, 144 k-points): 4 s (bands at 19 k-points) and 5 s (bands at 102 k-points) on 4 vCPUs (AMD EPYC).", "r²SCAN+SOC single point with band energies (4 atoms, 144 k-points, with a search for the band edges over many further k-points): 13 s on 4 vCPUs (AMD EPYC).", "Together these used 5.1 vCPU-minutes.", "Of these, the runs added for a study of the band edges with spin–orbit coupling (methods run: r²SCAN, r²SCAN+SOC) used 1.9 vCPU-minutes.", "A calculation may also rest on runs that weren't added for it."]}}